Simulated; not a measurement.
{"property": "capture of carriers at a defect's level", "host": "α-quartz SiO₂", "formula": "SiO2", "space_group": "P3_221", "defect": "an interstitial Ag", "symbol": "Ag_i", "level": "(0/-1)", "method": "Every value is calculated by DFT, and not measured, in our plane-wave PAW DFT code. Each is under its method's name: the screened hybrid HSE06; DD-r²SCAN, which is r²SCAN with a share of 1/ε∞ = 0.417 of unscreened exact exchange; the middle-range hybrid HISS; or plain r²SCAN, whose gap is too narrow. The cell has 144 sites, on r²SCAN's lattice, with one mean-value k-point and smooth cutoffs centred on 510 eV (HSE06 and HISS) and 540 eV (DD-r²SCAN and r²SCAN). Each charge's start came from a search of many sites, shapes and spins in r²SCAN and HSE06. HSE06 relaxed those starts. To find two states that a downhill path joins, one charge's structure is then given the other charge and relaxed. Each method relaxed both states at those spins, and followed each along the line through the minima, with closed shells kept unpolarised. Lower electronic states were searched for at both minima's structures, and not at the other points. The points take a looser SCF tolerance than the default, which moved a test's energy by under 0.2 meV. Where the carrier leaves its orbital on the defect, the difference of the two curves is extended as a straight line. Levels have Kumagai and Oba's correction (Phys. Rev. B 89, 195205), and count from that method's own band edges. The ions beyond the cell are added, as a second vibration that a point charge displaces, to the relaxation energies, Huang–Rhys factors, light, barriers and cross-sections. Cross-sections follow Alkauskas, Yan and Van de Walle (Phys. Rev. B 90, 075202), on each method's anharmonic curves. All take HSE06's electron–phonon coupling with the bands within 26 meV of the edge, uncorrected for the cell's charge, and a point charge's Sommerfeld factor at HSE06's harmonic mean mass. That analysis is by our own code. There is no spin–orbit coupling, dispersion term, vibrational entropy or narrowing of the gap by vibrations.", "lab_check": {"result": "This kind missed most of the marks that were set before it was compared with measurements. Only its levels passed. The figures are HSE06's, mostly for Si, Ge and GaN, and no gate oxide or silicon nitride was checked.", "levels": "Passed in HSE06 and DD-r²SCAN, and missed in the other two. 55 of 57 were found, and missed by 0.13 eV on average (10% of the gap), and by up to 0.67. DD-r²SCAN's missed by 0.13, HISS's by 0.18 and r²SCAN's by 0.28. Differences within a host missed by 0.14 eV, which is 90% of their mean size, though those over 0.2 eV had the right sign in 93% of pairs. The only three in oxides (Ga₂O₃ and ZnO) were all about 0.4 eV too shallow (34 to 71% of their depth). HSE06's gaps of GaN and AlN are 8% too narrow, and the other hybrids' 5 to 16% too wide. Oxides' gaps may be further off.", "relaxation_energies": "Missed. 20 were too large by 0.17 eV on average (53% of the measured mean), as an offset and not a factor, and the other hybrids' were larger still. In GaN about 0.07 eV of that comes from how the measured ones are defined. Changes within a host were good to 28%, and those over 0.1 eV had the right sign in 96% of pairs. Ten phonon energies were 37% too low, largely as they leave out the ions beyond the cell.", "light": "Missed. All 16 energies were too low, by 0.45 eV on average (17%; DD-r²SCAN's missed by 12% and HISS's by 11%) and by up to 1.3 in ZnO, though changes over 0.2 eV within a host all had the right sign. Ten widths in GaN were within 11% on average, but their order was unreliable.", "cross_sections": "Missed badly. 30 of 44 got a value. The 16 that release under three times their relaxation energy were off by a median factor of 10, and by up to 10⁵. The other 14 were off by a median factor of about 6,000, and by up to 10¹⁰ or more, nearly all too low, as were all 7 at attractive centres.", "barriers": "Missed. The cross-sections' own had a value for only 11, which missed by 0.02 eV on average, or as much as their size. Of the 16 classical barriers on the curves, 8 were under 0.1 eV, and the rest were 0.12 to 2.3 eV. So a high barrier or a small cross-section here doesn't show that the real capture is slow."}, "known_error": "A random sample, of 69 levels of 25 defects, was repeated in HSE06 in a cell about twice as large, at one k-point. In gaps over 2 eV the levels moved by 0.3% of the gap on average, the relaxation energies by 1.5% of their mean and the barriers by 5% of theirs. In narrower gaps those were 1.3%, 7% and 27%, the last mostly in a few cases. Cross-sections typically moved under twofold, but at worst by over 10⁵ (in Ge). By the later, fuller set of those repeats, about one in nine distances between the minima, and one in seven Huang–Rhys factors, moved by 10% or more. Searching 26 crossings in all coordinates changed their barriers by about 20% of their mean, and lowered 5 by over 0.1 eV. In a small cell, VASP's HSE06 repeated 172 sums of the two relaxation energies to 0.3% of their mean in the wider gaps, and to 0.5% in the narrower. In one more it ended in another electronic state, and was 55% higher. A barrier that rests on an extended curve is rough. Searching 47 defects again, with three times the random moves, found a state that was over 0.1 eV lower at 5 of their 154 stable charges (3%), all in oxides.", "definitions": "Q is the mass-weighted distance along the straight line from the higher charge's minimum (x = 0) to the lower's (x = 1). A charge's relaxation energy is its energy at the other's structure above its own minimum. Its phonon energy is from the cell's curvature along Q about that minimum, and its Huang–Rhys factor counts the phonons in its relaxation. A barrier on the curves is the least classical energy at which the two states meet, with the carrier at its band's edge. Tunnelling or a crossing off the line can make a real activation energy far lower, and a repulsive centre's field adds to it. Marcus's is (released − λ)²/4λ, for the mean relaxation energy λ, where the two are within twofold. A capture is inverted if it releases more than the final charge's relaxation energy. Light's energies are vertical ones, between the level and that band's edge. They're given where they lie in the gap and both charges keep the carrier on the defect, and don't show that it glows. A width is at half height, for a Gaussian. It takes one vibration along the line for all those in the cell, and so is narrower than they would give wherever soft and stiff ones both take part. A cross-section is for direct capture by many phonons alone, into one final structure, and is the coefficient over √(3kT/m), with the density-of-states mass. It leaves out capture through excited or hydrogen-like states, other vibrations, Auger capture and light, so a real one can be far larger. The carrier is taken to be in its band, though many oxides trap holes by themselves. A host's atom between the sites, with an empty site beside it, has sometimes just swung aside by about 1 Å, with its bonds whole. A small v is a vacancy.", "notes_with_values_in_HSE06_unless_they_name_another_method": ["Some of these results are doubtful; see the notes after them."], "band_gap_eV": {"HSE06": 7.82, "DD-r²SCAN": 10.58, "HISS": 8.97, "r²SCAN": 6.61}, "level_above_valence_band_eV": {"HSE06": 3.91, "DD-r²SCAN": 5.71, "HISS": 4.69, "r²SCAN": 3.08}, "distance_between_the_minima_u½Å": {"HSE06": 2.42, "DD-r²SCAN": 2.59, "HISS": 2.56, "r²SCAN": 2.32}, "longest_move_of_an_atom_Å": {"HSE06": 0.17, "DD-r²SCAN": 0.17, "HISS": 0.17, "r²SCAN": 0.17}, "part_of_each_relaxation_energy_from_ions_beyond_the_cell_eV": 0.33, "states": [{"charge": 0, "net_spin_μB": 1, "structure_in_HSE06": "One Ag lies between the sites, with 6 O at 2.39 to 3.03 Å and 2 Si at 2.49 to 2.95 Å. A 2-fold site of O is empty, 2.90 Å from the Si, 4.43 Å from the O and 1.03 Å from the Ag. A 4-fold site of Si is empty, 1.32 Å from the Si, 2.86 Å from the O and 1.69 Å from the Ag. The two empty sites are 1.61 Å apart.", "relaxation_energy_eV": {"HSE06": 1.09, "DD-r²SCAN": 1.2, "HISS": 1.17, "r²SCAN": 1.02}, "phonon_energy_meV": {"HSE06": 32, "DD-r²SCAN": 32, "HISS": 32, "r²SCAN": 32}, "Huang_Rhys_factor": {"HSE06": 26.0, "DD-r²SCAN": 29.0, "HISS": 29.0, "r²SCAN": 24.0}}, {"charge": -1, "net_spin_μB": 0, "structure_in_HSE06": "One Si lies between the sites, with 4 O at 1.56 to 1.66 Å. One O lies between the sites, with 2 Si at 1.56 to 1.77 Å. One Ag lies 0.98 Å from a 2-fold site of O, with 2 Si at 2.35 to 2.93 Å and 5 O at 2.40 to 3.03 Å. A 4-fold site of Si is empty, 1.35 Å from the Si, 2.91 Å from the O and 1.64 Å from the Ag.", "relaxation_energy_eV": {"HSE06": 1.19, "DD-r²SCAN": 1.32, "HISS": 1.29, "r²SCAN": 1.11}, "phonon_energy_meV": {"HSE06": 36, "DD-r²SCAN": 36, "HISS": 36, "r²SCAN": 36}, "Huang_Rhys_factor": {"HSE06": 27.0, "DD-r²SCAN": 30.0, "HISS": 29.0, "r²SCAN": 25.0}}], "electron_capture": {"reaction": "Ag_i(0) + e⁻ → Ag_i(-1)", "centre": "neutral", "energy_released_eV": {"HSE06": 3.92, "DD-r²SCAN": 4.87, "HISS": 4.28, "r²SCAN": 3.53}, "barrier_rests_on_an_extended_curve_in": "DD-r²SCAN", "Marcus's_barrier_eV": {"HSE06": 1.7, "DD-r²SCAN": "over 2.5", "HISS": 1.88, "r²SCAN": 1.43}, "emitted_light_eV": {"HSE06": 2.73, "DD-r²SCAN": 3.54, "HISS": 2.99, "r²SCAN": 2.42}, "its_width_at_0_K_eV": {"HSE06": 0.63, "DD-r²SCAN": 0.65, "HISS": 0.65, "r²SCAN": 0.62}, "absorbed_light_that_frees_the_carrier_eV": {"HSE06": 5.0, "DD-r²SCAN": 6.06, "HISS": 5.45, "r²SCAN": 4.54}, "doubts_on_the_cross_section": "In HSE06 the capture releases over three times its relaxation energy, where one vibration gives far too little, and other routes usually take over.", "direct_multiphonon_cross_section_at_300_K_cm²": {"HSE06": "under 1e-24", "DD-r²SCAN": "under 1e-24", "HISS": "under 1e-24", "r²SCAN": 2.8e-23}, "in_HSE06": {"coupling_eV_per_u½Å": 0.049, "coupling_taken_at": "Ag_i(-1)", "Sommerfeld_factor_at_300_K": 1.0}}, "hole_capture": {"reaction": "Ag_i(-1) + h⁺ → Ag_i(0)", "centre": "attractive", "energy_released_eV": {"HSE06": 3.91, "DD-r²SCAN": 5.71, "HISS": 4.69, "r²SCAN": 3.08}, "barrier_rests_on_an_extended_curve_in": "HSE06, HISS and r²SCAN", "barrier_on_the_curves_eV": {"DD-r²SCAN": "over 2.5", "HISS": "over 2.5"}, "Marcus's_barrier_eV": {"HSE06": 1.69, "DD-r²SCAN": "over 2.5", "HISS": 2.43, "r²SCAN": 0.96}, "emitted_light_eV": {"HSE06": 2.82, "DD-r²SCAN": 4.52, "HISS": 3.52, "r²SCAN": 2.07}, "its_width_at_0_K_eV": {"HSE06": 0.6, "DD-r²SCAN": 0.61, "HISS": 0.61, "r²SCAN": 0.58}, "absorbed_light_that_frees_the_carrier_eV": {"HSE06": 5.09, "DD-r²SCAN": 7.04, "HISS": 5.99, "r²SCAN": 4.19}, "doubts_on_the_cross_section": "In HSE06 the capture releases over three times its relaxation energy, where one vibration gives far too little, and other routes usually take over. An attractive centre often captures much faster through its hydrogen-like states.", "direct_multiphonon_cross_section_at_300_K_cm²": {"HSE06": "under 1e-24", "DD-r²SCAN": "under 1e-24", "HISS": "under 1e-24", "r²SCAN": 1.1e-21}, "in_HSE06": {"coupling_eV_per_u½Å": 0.0064, "coupling_taken_at": "Ag_i(0)", "Sommerfeld_factor_at_300_K": 63.0}}, "agreement_between_methods": {"the_level_lies": {"in the gap's lower half": "HSE06 and r²SCAN", "in the gap's upper half": "DD-r²SCAN and HISS"}, "the_lower_barrier_on_the_curves_is": {"the electron's": "HSE06, DD-r²SCAN, HISS and r²SCAN"}, "the_electron's_capture_is": {"inverted": "HSE06, DD-r²SCAN, HISS and r²SCAN"}, "the_hole's_capture_is": {"inverted": "HSE06, DD-r²SCAN, HISS and r²SCAN"}, "range_of_λ_among_the_hybrids_as_percent_of_its_mean": 10}, "atoms_in_HSE06": {"orbital_that_takes_the_carrier": "By Löwdin's projections at x = 0.5 and one k-point, which can make like atoms differ, it has 37% on Ag1 (mostly s), 36% on Si2 (mostly p), 6% on O8 (mostly p) and 6% on O7 (mostly p), and 1% on the half of the atoms that is furthest from the defect.", "bonds_and_near_distances_that_change_most_Å_from_0_to_-1": ["O6–Ag1 2.607 → 2.815", "Si2–Ag1 2.485 → 2.347", "O7–Si2 1.601 → 1.660", "Si2–O5 1.598 → 1.654", "O8–Si2 1.604 → 1.654", "Si4–O8 1.622 → 1.592"], "columns": "atom | place at x = 0, in Å from the defect's middle | move to x = 1, in Å | moments at x = 0 and 1, in μB | Bader charges likewise", "nearest_atoms": ["Ag1 | -1.71 -0.50 -0.55 | 0.05 -0.05 0.06 | 0.36 0.00 | 0.47 0.14", "Si1 | 0.87 0.56 0.39 | 0.02 0.02 0.02 | 0.01 0.00 | 3.33 3.33", "O1 | 2.00 1.28 1.17 | -0.02 0.09 0.03 | 0.00 0.00 | -1.67 -1.67", "O2 | 0.71 -0.99 0.80 | 0.10 0.05 0.09 | 0.02 0.00 | -1.67 -1.69", "O4 | -0.62 1.19 0.74 | 0.02 0.03 0.00 | 0.00 0.00 | -1.65 -1.66", "Si2 | -1.14 -2.43 -2.01 | -0.05 0.09 0.07 | 0.32 0.00 | 2.81 2.43", "Si3 | 3.54 2.09 1.59 | -0.01 0.03 0.00 | 0.00 0.00 | 3.36 3.36", "O7 | -1.58 -3.77 -1.26 | -0.05 -0.07 -0.11 | 0.07 0.00 | -1.67 -1.69", "O8 | -2.07 -2.02 -3.24 | 0.04 -0.13 -0.10 | 0.07 0.00 | -1.66 -1.69", "Si4 | -3.59 -2.14 -3.82 | 0.04 -0.03 -0.01 | 0.01 0.00 | 3.35 3.34"]}, "curves_in_HSE06": {"columns": "x | Q in u½Å | the cell's energy in eV above its own minimum, of Ag_i(0) | of Ag_i(-1). Brackets mark a point that the curve leaves out, as one charge's electrons are changing their state there or before it, and a dash one that wasn't obtained.", "points": ["-1.89 | -4.59 | 2.606 | (6.147)", "-1.39 | -3.38 | 1.404 | 4.427", "-0.91 | -2.21 | 0.599 | 2.933", "-0.44 | -1.06 | 0.138 | 1.711", "0.00 | 0.00 | 0.000 | 0.853", "0.25 | 0.61 | 0.046 | 0.487", "0.50 | 1.21 | 0.185 | 0.219", "0.75 | 1.82 | 0.421 | 0.055", "1.00 | 2.42 | 0.754 | 0.000", "1.40 | 3.38 | 1.487 | 0.144", "1.81 | 4.38 | 2.508 | 0.603", "2.23 | 5.40 | (3.729) | 1.398", "2.68 | 6.49 | – | 2.594"]}, "host_crystal": {"primitive_cell_Å": ["4.9192 0.0000 0.0000", "-2.4596 4.2602 0.0000", "0.0000 0.0000 5.4160"], "supercell_matrix": [[-2, 1, 0], [-2, -3, 0], [2, 1, 2]], "nearest_image_Å": 13, "means_over_directions_in_r²SCAN": {"optical_permittivity": 2.4, "static_permittivity": 4.5, "mean_longitudinal_optical_phonon_meV": 124}, "masses_of_one_band_and_valley_in_HSE06": {"electron": {"density_of_states": 0.49, "harmonic_mean": 0.49}, "hole": {"density_of_states": 4.2, "harmonic_mean": 3.0}}}, "notes_on_the_results": {"notes_with_values_in_HSE06_unless_they_name_another_method": ["This Ag_i(0) lies 1.12 eV above the lowest that was found at that charge, and so is metastable. The level between the two charges' lowest states is at 5.02 eV from the valence band's edge.", "Ag_i(0) is never the lowest charge (a negative U), by at least 0.58 eV: +1 and -1 are equal at 5.60 eV from the valence band's edge.", "A level that involves a strongly relaxed state can depend on the cell. "]}, "run_times": ["HSE06 relaxation and search for lower electronic states in our DFT code, 4 runs (145 atoms): 18 to 29 s each on one H200.", "HSE06 in our DFT code: both charges' relaxations, the points of both curves, and the searches for lower electronic states (145 atoms): 119 s on one H200.", "HSE06 relaxation of the perfect supercell, and band edges in the primitive cell, in our DFT code (144 atoms): 15 s on one H200.", "HSE06 electron–phonon couplings with the band edges in our DFT code (145 atoms): 100 s on one H200.", "DD-r²SCAN in our DFT code: both charges' relaxations, the points of both curves, and the searches for lower electronic states (145 atoms): 198 s on one H200.", "DD-r²SCAN relaxation of the perfect supercell, and band edges in the primitive cell, in our DFT code (144 atoms): 14 s on one H200.", "HISS in our DFT code: both charges' relaxations, the points of both curves, and the searches for lower electronic states (145 atoms): 211 s on one H200.", "HISS relaxation of the perfect supercell, and band edges in the primitive cell, in our DFT code (144 atoms): 24 s on one H200.", "r²SCAN in our DFT code: both charges' relaxations, the points of both curves, and the searches for lower electronic states (145 atoms): 477 s on 32 vCPUs (AMD EPYC).", "r²SCAN relaxation of the perfect supercell, and band edges in the primitive cell, in our DFT code (144 atoms): 10 s on 32 vCPUs (AMD EPYC)."]}